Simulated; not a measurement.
{"formula": "La2RuAu", "space_group": "P4/mmm", "property": "orbital make-up of the electronic states", "method": {"name": "r²SCAN, with Löwdin's projections of the states", "program": "our DFT code", "known_error": "In our tests on 61 crystals, our DFT code and VASP agreed within 0.05 eV on a centre and 1 point on a share nine times in ten, but another choice of orbitals often changes a share by 10 to 60% of itself, and typically moves a centre by 0.1 eV, or by 0.3 for an early metal's d and 0.7 for a metal's p."}, "notes": ["Our DFT code projects the states on free atoms' orbitals, made orthogonal by Löwdin's method, and our own script averages over energy, so counts and shares are approximate.", "A shell's centre is the mean energy of the middle 80% of its filled states, over all its element's atoms, and its marks are the means around their 10% and 90% points. Its count includes its share of the bonds, so a formally empty shell has one too.", "Energies are from the Fermi level, and states are counted down to −12 eV, or −17 for La 5d. A shell may have gaps between its marks, so its centre is a mean and needn't be a level. Weight in a distant band can pull a mark far out, and the centre too.", "Densities of states are of both spins, and are converged to about 5%, except beside narrow peaks and in dips. Those at the Fermi level are averaged over about 0.1 eV, so beside a steep edge they take in its tail.", "The rest of the states lies in shells that aren't named, such as most elements' outer s, or in no orbital, as between the atoms. Most metals' empty p shells aren't projected on, so their neighbours' counts and shares take in part of that weight.", "The d shell of La is wide enough to take in part of the neighbours' states, so its weight in the filled states and at the Fermi level can be too high.", "The f shell of La is empty in the free atom, so its count is mixed in from other states, and its weight in the filled states and at the Fermi level depends much on the projection.", "These states are calculated without spin–orbit coupling, which would split Au 5d."], "caution": "The crystal's structure or ground state is in some doubt; see the notes after the results.", "structure": {"cell": {"a": 3.565, "c": 7.723}, "sites": [["La", "2g", 0, 0, 0.2291], ["Ru", "1c", 0.5, 0.5, 0], ["Au", "1d", 0.5, 0.5, 0.5]], "relaxed_in": "r²SCAN", "starting_structure": "a calculated one from the Alexandria database"}, "values": {"filled_shells": {"La 5d": {"electrons_per_atom": 2.2, "centre_eV": -2.44, "lower_mark_eV": -5.1, "upper_mark_eV": -0.5}, "La 4f": {"electrons_per_atom": 0.2, "centre_eV": -1.87, "lower_mark_eV": -4.3, "upper_mark_eV": -0.4}, "Ru 4d": {"electrons_per_atom": 7.4, "centre_eV": -1.91, "lower_mark_eV": -2.8, "upper_mark_eV": -1.3}, "Au 5d": {"electrons_per_atom": 9.6, "centre_eV": -4.97, "lower_mark_eV": -5.4, "upper_mark_eV": -4.2}}, "states_at_the_fermi_level_per_eV_per_atom": 0.76, "mean_states_per_eV_per_atom_in_ranges_from_the_fermi_level": {"−1.5 to 0 eV": 0.54, "−0.3 to 0 eV": 0.51, "0 to 0.3 eV": 0.99, "0 to 1.5 eV": 1.09}, "shares_at_the_fermi_level_percent": {"La 5d": 45, "Ru 4d": 27, "La 4f": 6, "Au 5d": 2, "the rest": 20}, "states_at_the_fermi_level_per_eV_per_atom_of_its_element": {"La 5d": 0.69, "La 4f": 0.095, "Ru 4d": 0.82, "Au 5d": 0.063}}, "ground_state": {"method": "r²SCAN", "program": "our DFT code", "energy_above_hull_meV_per_atom": 64, "magnetic_order": "none"}, "notes_on_the_results": {"notes": ["Within 1.5 eV of the Fermi level the density of states, per eV and atom and averaged over about 0.1 eV, is highest (1.98) at the lower end of that range. Within 1.5 eV of the Fermi level it is lowest (0.27) at −0.85 eV.", "The remaining notes are on the crystal's structure and ground state.", "Another structure of this formula, one from OQMD in space group Amm2, lies 60 meV per atom below the crystal."]}, "run_times": {"this_property": ["Our DFT code, r²SCAN single point with density of states (4 atoms, 500 k-points, 2,916-point k-mesh for the density of states): 37 s on 4 vCPUs (Intel Xeon)."]}}